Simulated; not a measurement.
{"material": "amorphous Si₆₅H₃₅ at 1.953 g/cm³", "nominal_atomic_percent": {"H": 35.0, "Si": 65.0}, "how_its_cells_were_made": "Learned potentials (NEPs) cooled 6 melts of about 132 atoms (starting temperature 2100 to 2300 K) at 4.5 to 20 K/ps, at the stated density. Of several coolings of each, the amorphous one of lowest energy was annealed by the learned potential PET-MAD. The amorphous ones were 6 from NEP89. VASP, in r²SCAN+rVV10 without spin, then relaxed each glass's atoms at 0 K. Springs hindered gas molecules from forming while it was hot. The density is an input. So fast a quench leaves far more dangling bonds than a real film has, and the composition may really crystallise or unmix.", "caution": "Some of these results are doubtful; see the notes after them.", "cell": "Number 1 of 6. One cell's values scatter about the glass's.", "atoms_in_the_cell": {"H": 46, "Si": 85}, "structure": {"method": "A learned potential's quench, last relaxed in r²SCAN+rVV10 by our DFT code.", "cubic_cell_side_angstrom": 12.743, "positions_angstrom": {"H": [[11.66, 6.59, 11.91], [9.52, 8.62, 8.55], [0.96, 11.73, 6.51], [1.43, 0.6, 8.56], [0.43, 3.09, 3.61], [11.14, 5.01, 7.11], [2.28, 6.48, 1.65], [11.51, 2.01, 2.45], [1.79, 10.47, 9.83], [9.39, 6.28, 4.68], [12.45, 1.69, 8.0], [0.6, 1.78, 12.49], [2.4, 5.47, 11.18], [8.98, 2.41, 8.24], [1.05, 8.44, 2.33], [3.25, 2.15, 8.38], [6.0, 4.27, 0.79], [1.88, 2.24, 10.7], [11.28, 5.04, 10.21], [12.08, 7.14, 10.29], [2.51, 8.33, 12.59], [11.02, 3.33, 12.32], [0.74, 6.42, 5.17], [3.38, 3.93, 4.18], [7.72, 4.55, 11.71], [0.8, 3.97, 5.83], [2.63, 8.86, 8.89], [11.56, 9.17, 3.67], [0.74, 4.92, 8.41], [3.24, 10.15, 1.35], [12.29, 0.41, 4.42], [2.06, 6.54, 7.21], [4.82, 10.67, 12.73], [4.4, 6.02, 2.96], [3.17, 6.17, 5.32], [10.82, 4.1, 4.48], [2.24, 11.49, 11.99], [2.75, 4.39, 2.46], [12.55, 6.12, 3.12], [3.38, 0.52, 10.64], [1.63, 4.4, 0.33], [1.2, 6.42, 12.48], [11.97, 2.18, 5.52], [8.65, 4.72, 1.3], [7.51, 5.13, 8.95], [10.73, 5.49, 1.7]], "Si": [[7.04, 11.53, 3.38], [6.6, 6.29, 9.06], [12.49, 0.55, 12.51], [9.38, 1.21, 7.43], [11.43, 0.73, 8.49], [2.58, 0.98, 7.71], [2.82, 6.43, 10.13], [3.52, 8.19, 11.5], [4.51, 5.23, 9.11], [6.1, 10.18, 4.97], [10.6, 8.01, 7.69], [2.27, 7.6, 2.61], [12.71, 9.47, 12.22], [5.49, 0.44, 3.67], [7.34, 7.1, 2.41], [3.89, 9.22, 2.31], [6.66, 0.46, 10.75], [8.47, 3.83, 10.6], [9.37, 7.3, 11.52], [10.71, 11.7, 2.61], [9.41, 3.62, 4.44], [3.85, 10.18, 4.4], [7.9, 8.86, 5.69], [1.27, 6.31, 8.44], [2.37, 1.37, 5.45], [3.93, 11.89, 7.94], [12.72, 7.17, 0.05], [8.02, 6.18, 0.35], [4.66, 4.41, 6.95], [10.53, 8.47, 2.83], [6.6, 3.13, 7.3], [6.77, 2.55, 9.65], [6.1, 5.79, 5.69], [1.12, 11.43, 0.24], [8.87, 7.55, 4.08], [8.88, 1.66, 0.92], [3.98, 3.03, 5.22], [11.67, 6.6, 2.02], [6.63, 7.55, 7.1], [6.01, 8.73, 1.44], [9.11, 12.16, 4.24], [4.87, 4.81, 12.72], [6.43, 9.67, 10.13], [2.05, 7.04, 4.86], [8.06, 12.06, 7.69], [0.42, 9.92, 9.95], [11.61, 11.15, 8.7], [10.39, 9.49, 11.98], [9.62, 10.06, 1.34], [10.99, 0.94, 1.54], [8.45, 3.5, 2.3], [11.28, 10.01, 6.69], [5.35, 1.57, 1.65], [7.88, 11.44, 9.88], [5.96, 11.48, 6.88], [3.29, 9.61, 7.8], [7.1, 7.59, 10.9], [10.06, 11.25, 10.5], [8.82, 1.51, 5.18], [9.19, 10.76, 6.11], [0.52, 2.73, 5.05], [9.91, 5.53, 9.87], [8.15, 4.65, 6.24], [3.2, 1.99, 11.34], [5.42, 7.15, 12.47], [10.95, 0.68, 10.77], [4.58, 12.24, 10.15], [2.87, 3.99, 1.04], [12.46, 7.86, 9.05], [7.32, 10.74, 1.23], [1.88, 12.56, 2.18], [4.52, 10.28, 11.32], [5.78, 5.63, 3.36], [3.1, 1.65, 0.94], [9.89, 2.49, 11.78], [6.26, 3.33, 3.03], [4.89, 3.55, 10.69], [5.57, 9.39, 7.96], [2.29, 9.17, 5.76], [9.9, 5.77, 7.49], [0.5, 10.66, 5.56], [6.35, 2.1, 5.09], [0.03, 11.98, 3.63], [3.32, 12.43, 4.03], [6.97, 0.33, 0.37]]}}, "density": {"method": "It's an input.", "g_per_cm3": 1.95}, "pressure": {"method": "The static pressure at that density, in r²SCAN+rVV10 by our DFT code.", "known_error": "It was within 1.5 GPa of VASP's in 19 films. It depends on the quench, and isn't a prediction of a deposited film's stress.", "gpa": 2.2}, "thermal_conductivity": {"method": "Calculated by the harmonic theory of Allen and Feldman, in r²SCAN+rVV10 without spin, by our plane-wave PAW DFT code. That relaxed the cell's atoms again at its volume, to 0.003 eV/Å, and found its force constants by perturbation theory, at 500 eV and the k-point (¼, ¼, ¼). They were interpolated to 4×4×4 wavevectors. The long-ranged forces of the Born charges are left out in this cell, where the filled and empty levels at that k-point, which may be a defect's, lie within 0.5 eV, and the levels there are smeared by 0.05 eV. A mode's diffusivity sums its couplings to the others by the heat flux, and we gave that sum's delta function a Gaussian's standard deviation of 1.1 meV, which is four spacings of the lower half of the modes. The modes have Bose–Einstein statistics, and the structure is frozen at every temperature. Anharmonicity, the long free paths of sound waves, any electrons' heat and a film's interfaces are left out.", "known_error": "It failed its check, and can read far too low. For 17 films of silicon nitride, silicon and carbon at room temperature, it gave a median 0.7 of the measured value, and 0.4 to 1.0 for eight in ten. It told them apart no better than one constant does. Hydrogenated silicon came out at a third of the measured value, and a bulk diamond-like carbon at under a tenth. Three carbon films read 0.8 to 1.5 at room temperature, and 0.4 to 0.9 at 100 K.", "at_300_k_w_per_m_k": 0.466, "along_x_y_and_z_at_300_k_w_per_m_k": [0.398, 0.455, 0.545], "by_temperature_w_per_m_k": {"100 K": 0.288, "150 K": 0.367, "200 K": 0.415, "250 K": 0.445, "300 K": 0.466, "400 K": 0.49, "500 K": 0.503, "600 K": 0.51}}, "notes_on_the_results": {"caution": ["Some or all of this glass's cells have partly unmixed, into domains about as wide as a cell. So the values can depend on the cell's size, and needn't be a uniform glass's."]}, "run_times": ["r²SCAN+rVV10 relaxation, perturbation theory and Allen–Feldman sums in our DFT code (131 atoms): 1,429 s on 16 vCPUs (AMD EPYC)."]}